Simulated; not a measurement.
{"formula": "Ti3Ta2Nb2", "space_group": "C2/m", "property": "optical response and colour of a metal", "method": {"name": "r²SCAN", "program": "dft", "known_error": "In our tests on 21 metals, its reflectance near 633 nm missed the measured one by 4 percentage points in the median, but by 19 to 28 in copper, TiN and AuAl₂, and in an earlier test by 38 in VN."}, "notes": ["The spectrum is that of independent particles, without local fields or spin–orbit coupling. The free electrons' damping isn't calculated, but taken as 0.1 eV. The transitions between bands are smeared by 0.1 eV, and their lifetimes, which would smooth peaks and dips, are left out.", "A reflectance is a flat surface's at normal incidence, and the colour is that of its mirror reflection in daylight. They and ε are means over polarisations. The film is free-standing and has that mean ε, and the sunlight is AM1.5G. The sphere is far smaller than the wavelength, and a value for a range is a mean over photon energy. The dip is the lowest clear local minimum from 390 to 750 nm, and its place is only rough.", "The lowest plasmon is taken as the first energy at which ε₁ rises through zero with an ε₂ under 2, or under 5 if that zero is sharp. The strongest peak of energy loss can lie far higher. Over 8 eV ε₁ often grazes zero, so the plasmon can be many eV wide, and another zero could have counted. Its energy hasn't been tested against measurement."], "values": {"unscreened_plasma_energy_of_free_electrons_eV": 5.32, "least_unscreened_plasma_energy_over_polarisations_eV": 4.58, "polarisation_of_plasmon_and_onset": "in the direction in which the crystal conducts best", "lowest_plasmon_eV": 13.69, "interband_onset_eV": null, "reflectance_percent": {"450 nm": 48, "550 nm": 46, "633 nm": 54, "650 nm": 57}, "permittivity_at_633_nm": {"ε1": -4.3, "ε2": 12}, "dip_in_reflectance": {"wavelength_nm": 540, "reflectance_percent": 46}, "interband_ε2": {"0.5 eV": 105, "0.75 eV": 60, "1 eV": 39, "1.25 eV": 31, "1.5 eV": 18, "2 eV": 11, "3 eV": 16, "5 eV": 14}, "plasmonic_quality_−ε1/ε2_at_633_nm": 0.37, "colour_CIELAB": {"L*": 74, "a*": 5, "b*": -1, "C*": 5}, "sunlight_absorbed_by_an_opaque_piece_percent": 34, "daylight_through_a_10_nm_film_percent": 32, "width_of_hyperbolic_range_eV": 0.0, "absorption_of_a_small_sphere_in_water_um2_per_um3": {"400 to 700 nm": 16, "700 to 1350 nm": 4.0}, "mean_interband_ε2_from_800_to_2500_nm": 46}, "structure": {"cell": {"a": 10.455, "b": 3.284, "c": 7.267, "beta": 98.08}, "sites": [["Ti", "2a", 0, 0, 0], ["Ti", "4i", 0.4263, 0, 0.2975], ["Ta", "4i", 0.1464, 0, 0.4142], ["Nb", "4i", 0.2842, 0, 0.8638]], "relaxed_in": "r²SCAN", "starting_structure": "a calculated one from the Alexandria database"}, "ground_state": {"method": "r²SCAN", "program": "dft", "energy_above_hull_meV_per_atom": 60, "magnetic_order": "none"}, "notes_on_the_results": {"notes": ["The free electrons' plasma energy is 5.32 eV (6.1 along b, 5.2 at 5° from c and 4.6 nearly perpendicular to the bc plane). The plasmon is given for light polarised in the direction in which the crystal conducts best. That polarisation's ε₁ first rises through zero at 2.23 eV, but with an ε₂ of 13 that is too damped to count as a plasmon. The lowest zero that is sharp, or has little loss, is the plasmon at 13.69 eV.", "Up to 8 eV, the mean ε₂ of the transitions between bands has a local peak of 18 at 4.5 eV. For light polarised in the direction in which the crystal conducts best, the ε₂ of the transitions between bands is already over 1 at 0.3 eV, the lowest energy that is looked at, so no onset is given. A clear window, in which it stays under 1 just above the plasmon, is looked for only where the plasmon lies under 5 eV.", "At 633 nm, depending on the polarisation, the reflectance runs from 49 to 57%, a contrast of 7 points by the unrounded values.", "Between 0.5 and 5 eV, a small sphere of it in water absorbs with its most prominent peak at 2.01 eV, where its cross-section for each volume is 18 μm² per μm³ and ε is −4.2 + 11i for the polarisation that absorbs most. By 5 eV that cross-section has risen further, to 36. The sphere's plasmon needs ε₁ near −3.5 and a small ε₂.", "From 3.73 eV to 4.45 eV, ε₁ is negative for one polarisation and positive for another, and that is the widest of several such stretches. But to count as hyperbolic it has to be larger in size than ε₂ in both, and no such range is 0.05 eV wide. Within that stretch it comes nearest at 4.20 eV, where ε is −1.8 + 16i at 29° from a and 1.9 + 17i at 21° from c."]}, "run_times": {"this_property": ["r²SCAN single point with independent-particle optics (7 atoms, 480 k-points, 118 bands, k·p interpolation between the k-points): 1.7 min on 4 vCPUs (AMD EPYC)."]}}